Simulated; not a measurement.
{"formula": "Ca4N2ClF", "space_group": "R-3m", "property": "spin–orbit splittings at the band edges", "method": {"name": "r²SCAN with spin–orbit coupling", "program": "dft", "known_error": "In our tests on 11 semiconductors with no atom heavier than tellurium, r²SCAN's split-off energies were typically 5% under the measured ones (in Carrier and Wei, arXiv:cond-mat/0403409), while its gaps are usually too narrow, and its spin splittings have had only one test against measurement (Sakano et al., arXiv:1205.3005)."}, "notes": ["The bands, and so the gap, were made self-consistent with spin–orbit coupling, with no atom moved.", "The crystal has an inversion, which with time reversal keeps every level twofold, so no band's spins are split.", "Coordinates of k are in the reciprocal axes of the conventional cell.", "The remaining notes are on the crystal's structure and ground state.", "The gap in r²SCAN is typically 20 to 30% too narrow, by our tests."], "values": {"r²SCAN_gap_without_the_coupling_eV": 2.69, "r²SCAN_gap_with_the_coupling_eV": 2.69, "valence_top_at": "near k = (0.39, 0, 0.22)", "conduction_bottom_at": "Γ", "valence_spin_splitting_meV": 0, "valence_spin_splitting_coefficient_α_eV_Å": 0, "conduction_spin_splitting_meV": 0, "conduction_spin_splitting_coefficient_α_eV_Å": 0}, "structure": {"cell": {"a": 3.586, "c": 36.79}, "sites": [["Ca", "6c", 0, 0, 0.1237], ["Ca", "6c", 0, 0, 0.3899], ["N", "6c", 0, 0, 0.2432], ["Cl", "3a", 0, 0, 0], ["F", "3b", 0, 0, 0.5]], "relaxed_in": "r²SCAN", "starting_structure": "a calculated one, made by putting other elements into a structure from the Materials Project or the Crystallography Open Database and relaxing it with the learned potential PET-OMat"}, "ground_state": {"method": "r²SCAN", "program": "dft", "energy_above_hull_meV_per_atom": 6, "magnetic_order": "none"}, "notes_on_the_results": {"notes": ["Without the coupling, neither edge is a threefold level that lies clear of the other bands, so no split-off energy is given."]}, "run_times": {"this_property": ["r²SCAN+SOC single point with band energies (8 atoms, 100 k-points, with a search for the band edges over many further k-points): 17 s on 16 vCPUs (Intel Xeon)."]}}